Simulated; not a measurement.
{"formula": "BiTeI", "space_group": "P3m1", "property": "the optical frequencies, with the atoms that move in each", "method": {"name": "lattice dynamics at Γ, starting from the crystal as relaxed in r²SCANh", "program": "our DFT code", "run_in": "r²SCANh", "as_run": ["Our DFT code calculated the vibrations at Γ by perturbation theory in r²SCANh, for the relaxed crystal."], "in_general": "The harmonic frequencies at the zone centre of the primitive cell are calculated in the ground state's own method and magnetic order, for a metal or an insulator. They leave out the longitudinal shift, anharmonicity and the rest of the zone, so they can't show that a crystal is stable. Against 15 or more crystals' measurements, r²SCAN's and HSE06's highest frequency was typically 2 or 3% off, more if soft. Our DFT code gives the force constants, or VASP the forces on displaced atoms, from which our own scripts take them. The scripts impose the crystal's symmetry and the acoustic sum rule, and find the modes.", "caveats": ["It is sometimes given in P3, a subgroup of this structure's P3m1."]}, "notes": ["Our DFT code calculated the vibrations at Γ by perturbation theory in r²SCANh, for the relaxed crystal."], "structure": {"cell": {"a": 4.386, "c": 7.244}, "sites": [["Bi", "1a", 0, 0, 0], ["Te", "1b", "1/3", "2/3", 0.2319], ["I", "1c", "2/3", "1/3", 0.7113]], "relaxed_in": "r²SCANh", "starting_structure": "a calculated one from the Materials Project"}, "values": {"lowest_optical_vibration_at_Γ_in_cm⁻¹": 57, "highest_vibration_at_Γ_without_the_longitudinal_shift_in_cm⁻¹": 153}, "notes_on_the_results": {"notes": ["Optical vibrations at Γ in cm⁻¹, each with the element that has the largest share of its kinetic energy: 57 (×2, 65% I), 99 (70% I), 108 (×2, 72% Te), 153 (51% Te). In a polar crystal these are the transverse frequencies.", "Each element's frequency in cm⁻¹, if one of its atoms moved in every primitive cell, all in step, with the other atoms held, as a root mean square over sites and directions: Bi 79, Te 102 and I 67. The root mean square of all the frequencies at Γ, with the three acoustic ones as zero, is 84 cm⁻¹."]}, "run_times": {"this_calculation": ["Our DFT code, r²SCANh DFPT Γ-point phonons with their ground state (3 atoms, 144 k-points): 2.0 min on 32 vCPUs (Intel Xeon)."]}}